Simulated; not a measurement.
{"formula": "Ni5Pt", "space_group": "C2/m", "property": "relaxed structure and formation energy", "method": {"name": "r²SCAN", "program": "dft", "known_error": "On magnetic metals in our tests, it missed measured formation enthalpies by 0.08 eV per atom and volumes by 2% on average. Its competing phases and elements may have used one too. Put on one zero, their energies agreed within 0.13 meV per atom in nine of ten, but about one magnetic run in fifty ended in another state."}, "notes": ["A learned potential took the relaxation's first steps, and DFT finished it. No distortion of lower symmetry was looked for, except any that an order of spins or orbitals brings, so the crystal may be unstable against one.", "The values with spin–orbit coupling rest on a further run, with no atom moved and the spins started along c. All the others leave it out.", "The hull is built from a list of measured and predicted phases of these elements, in the same method. Most of those were relaxed by a learned potential and then loosely by DFT, which in a few left the potential's cell as it was.", "In our tests the cohesive energies of 22 transition metals missed by 0.4 eV per atom on average, and a compound carries its elements' errors in proportion.", "The states at the Fermi level are averaged over about 0.1 eV.", "A label such as Ni1 counts that element's sites, in the structure's order.", "The formation energy is relative to ferromagnetic fcc Ni and fcc Pt.", "r²SCAN can give a metal moments that are too large, or that the real one lacks, and can choose the wrong order."], "values": {"formation_energy_eV_per_atom": -0.052, "energy_above_hull_meV_per_atom": 8, "cohesive_energy_eV_per_atom": 4.88, "band_gap_eV": 0.0, "states_at_fermi_level_per_eV_per_atom": 0.89, "unenhanced_sommerfeld_coefficient_mJ_per_K2_per_mol_of_atoms": 2.11, "density_g_per_cm3": 11.75, "volume_Å3_per_atom": 11.51, "magnetic_order": "ferromagnetic", "kind_of_order_is_decided_in_this_method": true, "net_moment_μB_per_formula_unit": 4.08, "formation_energy_with_spin_orbit_eV_per_atom": -0.051, "band_gap_with_spin_orbit_eV": 0.0, "states_at_fermi_level_with_spin_orbit_per_eV_per_atom": 0.92, "dimensions_of_bonding": 3, "is_polar": false, "nearest_neighbours_Å": {"Ni–Ni": 2.5, "Ni–Pt": 2.53}, "neighbours": {"Ni1": "10 Ni (2 at 2.50, 4 at 2.53 and 4 at 2.55 Å) and 2 Pt at 2.54 Å [cuboctahedron]", "Ni2": "10 Ni at 2.50 to 2.61 Å and 2 Pt at 2.55 Å [cuboctahedron]", "Ni3": "9 Ni (2 at 2.52, 5 at 2.53 and 2 at 2.54 Å) and 3 Pt (2 at 2.53 and 1 at 2.54 Å) [cuboctahedron]", "Pt": "12 Ni (4 at 2.53, 4 at 2.54 and 4 at 2.55 Å) [cuboctahedron]"}, "lowest_mixture_of_other_formulas": [{"formula": "Ni3Pt", "space_group": "Pm-3m", "share_of_atoms": 0.667, "formation_energy_eV_per_atom": -0.09, "structure_is_from": "the Materials Project"}, {"formula": "Ni", "share_of_atoms": 0.333}], "energy_above_that_mixture_meV_per_atom": 8}, "structure": {"cell": {"a": 4.385, "b": 7.604, "c": 4.388, "beta": 109.28}, "sites": [["Ni", "2a", 0, 0, 0], ["Ni", "4g", 0, 0.3285, 0], ["Ni", "4h", 0, 0.1664, 0.5], ["Pt", "2d", 0, 0.5, 0.5]], "relaxed_in": "r²SCAN", "before_relaxation": {"source": "a calculated one from the Alexandria database", "space_group": "C2/m", "cell": {"a": 4.429, "b": 7.68, "c": 4.413, "beta": 109.31}, "sites": [["Ni", "2a", 0, 0, 0], ["Ni", "4g", 0, 0.3286, 0], ["Ni", "4h", 0, 0.1665, 0.5], ["Pt", "2d", 0, 0.5, 0.5]]}}, "notes_on_the_results": {"notes": ["Another structure of this formula, one from Alexandria in space group Cmmm, is level with the crystal, and has nearly the same volume."]}, "run_times": {"relaxation_and_ground_state": ["The learned potential PET-OMat, first guess at the structure, which DFT may not use (6 atoms): 14 s on 4 vCPUs (AMD EPYC).", "r²SCAN single point, 3 runs (6 atoms): from 12 s (8×8×8 k-mesh, light settings) to 27 s (8×8×8 k-mesh, spin-polarised, light settings) on 4 vCPUs (AMD EPYC), summing to 54 s.", "r²SCAN single point, 14 runs (spin-polarised): from 9 s (12 atoms, 256 k-points, light settings) to 52 s (12 atoms, 726 k-points) on 16 vCPUs (AMD EPYC), summing to 4.1 min.", "r²SCAN relaxation, 4 runs (spin-polarised): from 15 s (6 atoms, 576 k-points, 4 steps) to 1.7 min (12 atoms, 726 k-points, 6 steps) on 16 vCPUs (AMD EPYC), summing to 3.1 min.", "r²SCAN single point, 2 runs (6 atoms, 8×8×8 k-mesh, spin-polarised, light settings): 93 to 96 s each on 4 vCPUs (AMD EPYC).", "r²SCAN single point, 13 runs (spin-polarised, light settings): from 48 s to 3.8 min (both of those: 12 atoms, 256 k-points) on 16 vCPUs (AMD EPYC), summing to 25 min.", "r²SCAN single point, 5 runs (12 atoms, 256 k-points, spin-polarised, light settings): 3.3 to 5.4 min each on 32 vCPUs (AMD EPYC), summing to 21 min.", "r²SCAN single point, with its SCF unconverged, 4 runs (6 atoms, 8×8×8 k-mesh, spin-polarised, light settings): 3.4 to 7.3 min each on 4 vCPUs (AMD EPYC), summing to 19 min.", "r²SCAN single point, with its SCF unconverged, 4 runs (12 atoms, 256 k-points, spin-polarised, light settings): 3.3 to 5.9 min each on 16 vCPUs (AMD EPYC), summing to 16 min.", "r²SCAN single point with band energies, 2 runs (6 atoms, 11×11×11 k-mesh, bands at 470 k-points, spin-polarised): 30 to 37 s each on 16 vCPUs (AMD EPYC).", "r²SCAN single point with density of states (6 atoms, 294 k-points, 2,352-point k-mesh for the density of states, spin-polarised): 13 s on 16 vCPUs (AMD EPYC).", "r²SCAN+SOC single point with density of states (6 atoms, 294 k-points, 2,352-point k-mesh for the density of states): 5.4 min on 16 vCPUs (AMD EPYC).", "Together these used 28 vCPU-hours."]}}